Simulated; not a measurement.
{"formula": "SrY2Si2S8", "space_group": "Cc", "property": "Seebeck coefficient against doping and temperature", "of": {"carriers": "electrons"}, "method": {"name": "Boltzmann equation at a constant relaxation time, on HSE06's bands with spin–orbit coupling, as our own script fitted them to its levels and r²SCAN's", "program": "The DFT code and BoltzTraP2 26.3.1", "known_error": "In our only tests with gaps over 1 eV in r²SCAN, on three oxides and TiCoSb, whose gaps reach 2.2 eV, it fell short of all 14 measured coefficients, typically by a third. Our checks add no k-points between the lines that a note describes, so a value can occasionally be off by several times what they show, above all where many bands cross near an edge, as in a supercell."}, "notes": ["Each mass is that of one parabolic band with as many electrons and the same conductivity or Seebeck coefficient.", "The values without an axis are for grains of all orientations side by side. In so low a symmetry the axes are the conductivity's principal ones, which are found anew at each doping and temperature.", "While one sign of carrier conducts, the coefficient depends on how the relaxation time changes with energy, and not on its length. The second set of values has scattering in proportion to the density of states, which in doped crystals missed measurements by more, nearly always falling short, and sometimes had the wrong sign.", "The highest power factor is sought among the dopings of 10¹⁷ to 10²¹ per cm³ that give the coefficient the carriers' own sign, and leave the Fermi level within 0.5 eV of the gap.", "Doping only moves the Fermi level in the static crystal's bands, which is crude at 10²¹ per cm³. Phonon drag and polarons are left out, and whether the crystal can be so doped or so heated isn't calculated.", "The remaining notes are on the crystal's structure and ground state.", "The gap in r²SCAN is typically 20 to 30% too narrow, by our tests."], "structure": {"cell": {"a": 15.244, "b": 9.079, "c": 10.101, "beta": 120.72}, "sites": [["Sr", "4a", 0, 0.0708, 0], ["Y", "4a", 0.1712, 0.4282, 0.4868], ["Y", "4a", 0.3264, 0.0986, 0.9985], ["Si", "4a", 0.0877, 0.2689, 0.7254], ["Si", "4a", 0.2572, 0.2358, 0.2692], ["S", "4a", 0.0019, 0.2708, 0.4801], ["S", "4a", 0.0067, 0.4047, 0.7957], ["S", "4a", 0.1062, 0.0594, 0.8255], ["S", "4a", 0.1115, 0.3221, 0.1937], ["S", "4a", 0.2369, 0.3472, 0.7951], ["S", "4a", 0.2665, 0.0166, 0.2068], ["S", "4a", 0.3235, 0.3634, 0.1637], ["S", "4a", 0.3341, 0.2437, 0.5143]], "relaxed_in": "r²SCAN", "starting_structure": "a guess, made by putting other elements into another crystal's structure, and relaxing or resizing it with learned potentials"}, "values": {"net_doping_per_cm3": [1e+18, 1e+19, 1e+20, 1e+21], "seebeck_coefficient_microvolt_per_K": {"300 K": [-694, -496, -298, -105], "600 K": [-740, -542, -343, -140], "900 K": [-766, -568, -369, -168]}, "seebeck_coefficient_with_scattering_by_density_of_states_microvolt_per_K": {"300 K": [-668, -469, -273, -91], "600 K": [-729, -531, -333, -135], "900 K": [-763, -565, -366, -168]}, "seebeck_coefficient_by_axis_microvolt_per_K": {"best conducting": {"300 K": [-689, -491, -293, -92], "600 K": [-729, -531, -332, -127], "900 K": [-756, -558, -359, -158]}, "second": {"300 K": [-696, -497, -300, -112], "600 K": [-746, -548, -349, -148], "900 K": [-772, -574, -375, -174]}, "third": {"300 K": [-705, -507, -309, -120], "600 K": [-752, -554, -355, -153], "900 K": [-775, -577, -378, -176]}}, "conductivity_over_relaxation_time_1e18_per_ohm_m_s": {"300 K": [0.0077, 0.077, 0.75, 6.0], "600 K": [0.005, 0.05, 0.49, 4.1], "900 K": [0.0036, 0.036, 0.36, 3.1]}, "conductivity_over_relaxation_time_by_axis_1e18_per_ohm_m_s": {"best conducting": {"300 K": [0.011, 0.11, 1.1, 8.4], "600 K": [0.0067, 0.067, 0.65, 5.3], "900 K": [0.0046, 0.046, 0.46, 3.8]}, "second": {"300 K": [0.0073, 0.073, 0.71, 5.6], "600 K": [0.0048, 0.048, 0.48, 4.1], "900 K": [0.0036, 0.036, 0.36, 3.2]}, "third": {"300 K": [0.0048, 0.047, 0.47, 3.9], "600 K": [0.0034, 0.034, 0.33, 2.9], "900 K": [0.0026, 0.026, 0.26, 2.3]}}, "fermi_level_above_the_conduction_band_bottom_eV": {"300 K": [-0.16, -0.1, -0.04, 0.04], "600 K": [-0.36, -0.25, -0.12, 0.01], "900 K": [-0.58, -0.41, -0.23, -0.03]}, "conductivity_mass_in_electron_masses": {"300 K": [3.6, 3.7, 3.7, 4.7], "600 K": [5.7, 5.7, 5.8, 6.8], "900 K": [7.8, 7.8, 7.9, 9.1]}, "seebeck_mass_in_electron_masses": {"300 K": [4.7, 4.7, 4.7, 3.8], "600 K": [3.4, 3.4, 3.3, 2.8], "900 K": [2.8, 2.8, 2.7, 2.4]}, "highest_power_factor_over_relaxation_time_1e10_W_per_m_K2_s": {"300 K": 9.0, "600 K": 9.3, "900 K": 9.1}, "doping_at_that_power_factor_per_cm3": {"300 K": 4e+20, "600 K": 5e+20, "900 K": 7e+20}, "seebeck_coefficient_at_that_power_factor_microvolt_per_K": {"300 K": -187, "600 K": -199, "900 K": -198}, "gap_of_these_bands_eV": 3.82}, "ground_state": {"method": "r²SCAN", "program": "dft", "energy_above_hull_meV_per_atom": 0, "magnetic_order": "none"}, "notes_on_the_results": {"notes": ["The bands are r²SCAN's, corrected by a fit to HSE06's own levels at 34 k-points. Near the edges the fit misses a point that is left out of it by about 3 meV, on average.", "The bands have a gap of 3.82 eV, against a gap of 3.18 eV in r²SCAN with spin–orbit coupling.", "Within 0.3 eV of their bottom, the conduction bands have minima at a point near k = (0.25, 0.37, −0.33) (4 valleys, in one spin–orbit branch), at a point near k = (0.4, 0.44, −0.19) (4 valleys, in one spin–orbit branch, 0.01 eV higher), at a point near k = (0, 0.42, 0) (2 valleys, in one spin–orbit branch, 0.08 eV higher), at a point near k = (0.02, 0.27, −0.5) (2 valleys, in one spin–orbit branch, 0.10 eV higher) and further off at other points. Here k is in the reciprocal axes of the conventional cell. Valleys with a barrier of under 15 meV between them count as one. Where the coupling parts the spins, a valley that is named for a point may lie beside it. Where two bands cross, the interpolation can make the crossing look like a valley.", "The sums count the calculated bands' states within 1.2 eV of the band edges, with BoltzTraP2's limit on the Fermi function's argument (fd._FD_XMAX) set to 60. For the second set, our script finds the mean squared velocity at each energy in bins of 0.005 meV, on up to eight randomly shifted k-meshes.", "BoltzTraP2 interpolated the bands from 854 k-points that symmetry leaves distinct, and misses further points near the edges by about 1 meV. The crystal's lattice planes lie up to 8.7 Å apart, so each k-point near a band edge was put on a line of 16 across the zone, at right angles to those planes. As a check, the sums were repeated with lines of half as many, and with a Fourier series that is smoother from one line to the next, each time with other random shifts. That changes the given tables of Seebeck coefficients and conductivities by 2% or less, with a coefficient's size taken as at least 86 μV/K and at most 500."]}, "run_times": {"this_property": ["r²SCAN+SOC single point with band energies, 4 runs (26 atoms, 16 k-points): from 35 s (bands at 23 k-points) to 96 s (bands at 73 k-points) on 16 vCPUs, summing to 3.6 min.", "Gaussian-process model of a hybrid's correction to the bands, 3 runs: 1 to 2 s each on 4 vCPUs (AMD EPYC), summing to 5 s.", "HSE06+SOC single point with band energies, 4 runs (26 atoms, 9 k-points, light settings): from 2.2 min (bands at 6 k-points) to 3.1 min (bands at 9 k-points) on 32 vCPUs, summing to 10 min.", "r²SCAN+SOC single point with band energies, 11 runs (26 atoms, 16 k-points): from 2.2 min to 7.3 min (both of those: bands at 72 k-points) on 16 vCPUs (Intel Xeon), summing to 46 min.", "BoltzTraP2, band interpolation and Boltzmann transport, 3 runs (26 atoms, 50 bands): from 35 s (854 irreducible k-points) to 39 s (430 irreducible k-points) on 4 vCPUs (AMD EPYC), summing to 1.9 min.", "BoltzTraP2, band interpolation and search for valleys (26 atoms, 50 bands, 67 irreducible k-points): 3 s on 4 vCPUs (AMD EPYC).", "Together these used 19 vCPU-hours."]}}